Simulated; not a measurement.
{"formula": "MoP2O7", "space_group": "P2_1/c", "property": "effective masses", "method": {"name": "r²SCAN+U without spin–orbit coupling or phonons, as the bare bands' conductivity masses, averaged over each edge's carriers at 300 K", "program": "The DFT code and BoltzTraP2 26.3.1"}, "notes": ["A carrier's mass is the harmonic mean over directions.", "The distance to the next band is the least at one k-point, among the states within 0.1 eV of the edge.", "The masses are averaged over magnetic domains.", "The moments are held in their order, which a real crystal may have lost at 300 K. Another order, even of nearly the same energy, can halve or double a heavy mass.", "Values are capped at 50 mₑ. A heavier mass is only rough, and the interpolation's noise can make it far too light.", "These masses can depend strongly on the U, and with the same U two codes differed by a quarter in one of our tests. Real carriers in such a crystal may hop as small polarons, which are left out.", "The remaining notes are on the crystal's structure and ground state.", "The gap in r²SCAN+U may be too narrow, but a U on Mo or W can also open a gap in a crystal that is really a metal.", "r²SCAN+U can choose the wrong magnetic order, or give one to a crystal that really has none."], "caution": "Some of these results are doubtful; see the notes after them.", "values": {"electron_mass_mₑ": "over 50", "electron_masses_by_direction_mₑ": {"at 8° from a": 44, "along b": "over 50", "at 8° from the normal to the ab plane": "over 50"}, "electron_density_of_states_mass_mₑ": 16, "effective_density_of_conduction_states_at_300_K_per_cm3": 1.5e+21, "distance_to_the_next_conduction_band_of_its_spin_eV": 0.0, "hole_mass_mₑ": "over 50", "hole_masses_by_direction_mₑ": {"along b": 36, "at 10° from a": "over 50", "at 10° from the normal to the ab plane": "over 50"}, "hole_density_of_states_mass_mₑ": 16, "effective_density_of_valence_states_at_300_K_per_cm3": 1.5e+21, "distance_to_the_next_valence_band_of_its_spin_eV": 0.0}, "structure": {"cell": {"a": 8.785, "b": 5.242, "c": 13.424, "beta": 116.46}, "sites": [["Mo", "4e", 0.2289, 0.2461, 0.4681], ["P", "4e", 0.1886, 0.7382, 0.6188], ["P", "4e", 0.3352, 0.7405, 0.8605], ["O", "4e", 0.02, 0.7027, 0.1214], ["O", "4e", 0.1992, 0.0346, 0.0878], ["O", "4e", 0.2311, 0.574, 0.0493], ["O", "4e", 0.2313, 0.5539, 0.3817], ["O", "4e", 0.2634, 0.0238, 0.353], ["O", "4e", 0.3314, 0.7085, 0.2422], ["O", "4e", 0.4797, 0.2325, 0.0567]], "relaxed_in": "r²SCAN+U (U = 2.7 eV on Mo)", "starting_structure": "a calculated one from the Alexandria database"}, "ground_state": {"method": "r²SCAN+U", "program": "dft", "energy_above_hull_meV_per_atom": 5, "magnetic_order": "antiferromagnetic"}, "notes_on_the_results": {"notes": ["Electrons: 44.1 mₑ at 8° from a, 130 along b and 350 at 8° from the normal to the ab plane, with a harmonic mean of 90. Their density-of-states mass, with all bands and valleys, is 15.6 mₑ. At the edge's own wavevector, the next band of its spin lies 0.01 eV higher. Among the states within 0.1 eV of the edge, that vertical distance falls to zero.", "Holes: 36.5 mₑ along b, 65 at 10° from a and 140 at 10° from the normal to the ab plane, with a harmonic mean of 60. Their density-of-states mass, with all bands and valleys, is 15.6 mₑ. At the edge's own wavevector, the next band of its spin lies 0.01 eV lower. Among the states within 0.1 eV of the edge, that vertical distance falls to zero.", "The magnetic cell is twice as large as the crystal's primitive cell. That folds the bands, so the next band can be the same one, brought from another wavevector.", "The remaining notes are on the crystal's structure and ground state.", "The crystal lies 5 meV per atom above another structure of this formula, one from the Materials Project in space group P2_1."], "on_the_method": {"known_error": "We have no test on magnets or on bands as narrow as its electrons' and holes', whose masses depend strongly on the functional and the U, and whose real carriers often hop as small polarons."}}, "run_times": {"this_property": ["r²SCAN+U single point with band energies, 7 runs (80 atoms, 40 k-points, spin-polarised): from 1.9 min (bands at 1 k-point) to 13 min (bands at 160 k-points) on 16 vCPUs (Intel Xeon), summing to 58 min.", "BoltzTraP2, band interpolation and Boltzmann transport (80 atoms, 24 bands, 126 irreducible k-points): 6 s on 4 vCPUs (AMD EPYC).", "Together these used 16 vCPU-hours."]}}